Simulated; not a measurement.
{"property": "capture of carriers at a defect's level", "host": "wurtzite AlN", "formula": "AlN", "space_group": "P6_3mc", "defect": "Pt on a site of Al", "symbol": "Pt_Al", "level": "(+1/0)", "series": ["Capture at the levels of Pt_Al in wurtzite AlN", "Capture at the (+1/0) level of Pt_Al in wurtzite AlN, alone and with a neighbouring defect", "Capture at the (+1/0) level of defects on a site of Al in wurtzite AlN", "Capture at the (+1/0) level of Pt on a cation's site, in several hosts"], "method": "Every value is calculated by DFT, and not measured, in our plane-wave PAW DFT code. Each is under its method's name: the screened hybrid HSE06; DD-r²SCAN, which is r²SCAN with a share of 1/ε∞ = 0.236 of unscreened exact exchange; the middle-range hybrid HISS; or plain r²SCAN, whose gap is too narrow. The cell has 160 sites, on r²SCAN's lattice, with one mean-value k-point and smooth cutoffs centred on 480 eV (HSE06 and HISS) and 570 eV (DD-r²SCAN and r²SCAN). Each charge's start came from a search of many sites, shapes and spins in r²SCAN and HSE06. HSE06 relaxed those starts. To find two states that a downhill path joins, one charge's structure is then given the other charge and relaxed. Each method relaxed both states at those spins, and followed each along the line through the minima, with closed shells kept unpolarised. Lower electronic states were searched for at both minima's structures, and not at the other points. The points take a looser SCF tolerance than the default, which moved a test's energy by under 0.2 meV. Where the carrier leaves its orbital on the defect, the difference of the two curves is extended as a straight line. Levels have Kumagai and Oba's correction (Phys. Rev. B 89, 195205), and count from that method's own band edges. The ions beyond the cell are added, as a second vibration that a point charge displaces, to the relaxation energies, Huang–Rhys factors, light, barriers and cross-sections. Cross-sections follow Alkauskas, Yan and Van de Walle (Phys. Rev. B 90, 075202), on each method's anharmonic curves. All take HSE06's electron–phonon coupling with the bands within 26 meV of the edge, uncorrected for the cell's charge, and a point charge's Sommerfeld factor at HSE06's harmonic mean mass. That analysis is by our own code. There is no spin–orbit coupling, dispersion term, vibrational entropy or narrowing of the gap by vibrations.", "lab_check": {"result": "This kind missed most of the marks that were set before it was compared with measurements. Only its levels passed. The figures are HSE06's, mostly for Si, Ge and GaN, and no gate oxide or silicon nitride was checked.", "levels": "Passed in HSE06 and DD-r²SCAN, and missed in the other two. 55 of 57 were found, and missed by 0.13 eV on average (10% of the gap), and by up to 0.67. DD-r²SCAN's missed by 0.13, HISS's by 0.18 and r²SCAN's by 0.28. Differences within a host missed by 0.14 eV, which is 90% of their mean size, though those over 0.2 eV had the right sign in 93% of pairs. The only three in oxides (Ga₂O₃ and ZnO) were all about 0.4 eV too shallow (34 to 71% of their depth). HSE06's gaps of GaN and AlN are 8% too narrow, and the other hybrids' 5 to 16% too wide. Oxides' gaps may be further off.", "relaxation_energies": "Missed. 20 were too large by 0.17 eV on average (53% of the measured mean), as an offset and not a factor, and the other hybrids' were larger still. In GaN about 0.07 eV of that comes from how the measured ones are defined. Changes within a host were good to 28%, and those over 0.1 eV had the right sign in 96% of pairs. Ten phonon energies were 37% too low, largely as they leave out the ions beyond the cell.", "light": "Missed. All 16 energies were too low, by 0.45 eV on average (17%; DD-r²SCAN's missed by 12% and HISS's by 11%) and by up to 1.3 in ZnO, though changes over 0.2 eV within a host all had the right sign. Ten widths in GaN were within 11% on average, but their order was unreliable.", "cross_sections": "Missed badly. 30 of 44 got a value. The 16 that release under three times their relaxation energy were off by a median factor of 10, and by up to 10⁵. The other 14 were off by a median factor of about 6,000, and by up to 10¹⁰ or more, nearly all too low, as were all 7 at attractive centres.", "barriers": "Missed. The cross-sections' own had a value for only 11, which missed by 0.02 eV on average, or as much as their size. Of the 16 classical barriers on the curves, 8 were under 0.1 eV, and the rest were 0.12 to 2.3 eV. So a high barrier or a small cross-section here doesn't show that the real capture is slow."}, "known_error": "A random sample, of 69 levels of 25 defects, was repeated in HSE06 in a cell about twice as large, at one k-point. In gaps over 2 eV the levels moved by 0.3% of the gap on average, the relaxation energies by 1.5% of their mean and the barriers by 5% of theirs. In narrower gaps those were 1.3%, 7% and 27%, the last mostly in a few cases. Cross-sections typically moved under twofold, but at worst by over 10⁵ (in Ge). By the later, fuller set of those repeats, about one in nine distances between the minima, and one in seven Huang–Rhys factors, moved by 10% or more. Searching 26 crossings in all coordinates changed their barriers by about 20% of their mean, and lowered 5 by over 0.1 eV. In a small cell, VASP's HSE06 repeated 172 sums of the two relaxation energies to 0.3% of their mean in the wider gaps, and to 0.5% in the narrower. In one more it ended in another electronic state, and was 55% higher. A barrier that rests on an extended curve is rough. Searching 47 defects again, with three times the random moves, found a state that was over 0.1 eV lower at 5 of their 154 stable charges (3%), all in oxides.", "definitions": "Q is the mass-weighted distance along the straight line from the higher charge's minimum (x = 0) to the lower's (x = 1). A charge's relaxation energy is its energy at the other's structure above its own minimum. Its phonon energy is from the cell's curvature along Q about that minimum, and its Huang–Rhys factor counts the phonons in its relaxation. A barrier on the curves is the least classical energy at which the two states meet, with the carrier at its band's edge. Tunnelling or a crossing off the line can make a real activation energy far lower, and a repulsive centre's field adds to it. Marcus's is (released − λ)²/4λ, for the mean relaxation energy λ, where the two are within twofold. A capture is inverted if it releases more than the final charge's relaxation energy. Light's energies are vertical ones, between the level and that band's edge. They're given where they lie in the gap and both charges keep the carrier on the defect, and don't show that it glows. A width is at half height, for a Gaussian. It takes one vibration along the line for all those in the cell, and so is narrower than they would give wherever soft and stiff ones both take part. A cross-section is for direct capture by many phonons alone, into one final structure, and is the coefficient over √(3kT/m), with the density-of-states mass. It leaves out capture through excited or hydrogen-like states, other vibrations, Auger capture and light, so a real one can be far larger. The carrier is taken to be in its band, though many oxides trap holes by themselves. A host's atom between the sites, with an empty site beside it, has sometimes just swung aside by about 1 Å, with its bonds whole. A small v is a vacancy.", "band_gap_eV": {"HSE06": 5.59, "DD-r²SCAN": 6.65, "HISS": 6.62, "r²SCAN": 4.91}, "level_above_valence_band_eV": {"HSE06": 1.63, "DD-r²SCAN": 1.96, "HISS": 1.91, "r²SCAN": 1.18}, "distance_between_the_minima_u½Å": {"HSE06": 3.3, "DD-r²SCAN": 2.89, "HISS": 3.12, "r²SCAN": 3.07}, "longest_move_of_an_atom_Å": {"HSE06": 0.27, "DD-r²SCAN": 0.25, "HISS": 0.26, "r²SCAN": 0.25}, "part_of_each_relaxation_energy_from_ions_beyond_the_cell_eV": 0.2, "states": [{"charge": 1, "net_spin_μB": 2, "structure_in_HSE06": "One Pt lies on a 4-fold site of Al, with 4 N at 2.03 to 2.05 Å.", "relaxation_energy_eV": {"HSE06": 0.74, "DD-r²SCAN": 0.74, "HISS": 0.8, "r²SCAN": 0.66}, "phonon_energy_meV": {"HSE06": 21, "DD-r²SCAN": 24, "HISS": 23, "r²SCAN": 21}, "Huang_Rhys_factor": {"HSE06": 28.0, "DD-r²SCAN": 25.0, "HISS": 28.0, "r²SCAN": 24.0}}, {"charge": 0, "net_spin_μB": 3, "structure_in_HSE06": "One Pt lies on a 4-fold site of Al, with 4 N at 2.09 to 2.10 Å.", "relaxation_energy_eV": {"HSE06": 0.89, "DD-r²SCAN": 0.87, "HISS": 0.96, "r²SCAN": 0.79}, "phonon_energy_meV": {"HSE06": 23, "DD-r²SCAN": 26, "HISS": 26, "r²SCAN": 23}, "Huang_Rhys_factor": {"HSE06": 32.0, "DD-r²SCAN": 28.0, "HISS": 31.0, "r²SCAN": 27.0}}], "electron_capture": {"reaction": "Pt_Al(+1) + e⁻ → Pt_Al(0)", "centre": "attractive", "energy_released_eV": {"HSE06": 3.97, "DD-r²SCAN": 4.69, "HISS": 4.71, "r²SCAN": 3.72}, "barrier_rests_on_an_extended_curve_in": "HSE06, HISS and r²SCAN", "barrier_on_the_curves_eV": {"HSE06": "over 2.5", "DD-r²SCAN": "over 2.5", "HISS": "over 2.5"}, "Marcus's_barrier_eV": {"HSE06": "over 2.5", "DD-r²SCAN": "over 2.5", "HISS": "over 2.5", "r²SCAN": "over 2.5"}, "emitted_light_eV": {"HSE06": 3.08, "DD-r²SCAN": 3.81, "HISS": 3.75, "r²SCAN": 2.94}, "its_width_at_0_K_eV": {"HSE06": 0.47, "DD-r²SCAN": 0.48, "HISS": 0.49, "r²SCAN": 0.46}, "absorbed_light_that_frees_the_carrier_eV": {"HSE06": 4.7, "DD-r²SCAN": 5.43, "HISS": 5.51, "r²SCAN": 4.38}, "doubts_on_the_cross_section": "In HSE06 the capture releases over three times its relaxation energy, where one vibration gives far too little, and other routes usually take over. An attractive centre often captures much faster through its hydrogen-like states.", "direct_multiphonon_cross_section_at_300_K_cm²": {"HSE06": "under 1e-24", "DD-r²SCAN": "under 1e-24", "HISS": "under 1e-24", "r²SCAN": "under 1e-24"}, "in_HSE06": {"coupling_eV_per_u½Å": 0.028, "coupling_taken_at": "Pt_Al(0)", "Sommerfeld_factor_at_300_K": 11.0}}, "hole_capture": {"reaction": "Pt_Al(0) + h⁺ → Pt_Al(+1)", "centre": "neutral", "energy_released_eV": {"HSE06": 1.63, "DD-r²SCAN": 1.96, "HISS": 1.91, "r²SCAN": 1.18}, "barrier_rests_on_an_extended_curve_in": "HSE06, DD-r²SCAN and HISS", "Marcus's_barrier_eV": {"HSE06": 0.2, "DD-r²SCAN": 0.41, "HISS": 0.3, "r²SCAN": 0.07}, "emitted_light_eV": {"HSE06": 0.89, "DD-r²SCAN": 1.22, "HISS": 1.11, "r²SCAN": 0.52}, "its_width_at_0_K_eV": {"HSE06": 0.42, "DD-r²SCAN": 0.43, "HISS": 0.44, "r²SCAN": 0.41}, "absorbed_light_that_frees_the_carrier_eV": {"HSE06": 2.51, "DD-r²SCAN": 2.83, "HISS": 2.87, "r²SCAN": 1.97}, "doubts_on_the_cross_section": "With the coupling at Pt_Al(0) instead, HSE06 gives 7.6e-18 cm².", "direct_multiphonon_cross_section_at_300_K_cm²": {"HSE06": 1e-16, "DD-r²SCAN": 1.1e-18, "HISS": 6.7e-18, "r²SCAN": 4e-15}, "its_range_among_the_hybrids_in_decades": 2.0, "in_HSE06": {"coupling_eV_per_u½Å": 0.041, "coupling_taken_at": "Pt_Al(+1)", "Sommerfeld_factor_at_300_K": 1.0, "coefficient_at_300_K_cm³_per_s": 9.4e-10, "cross_section_cm²": {"150 K": 6e-17, "450 K": 1.9e-16}, "its_activation_energy_near_300_K_eV": 0.03}}, "agreement_between_methods": {"the_level_lies": {"in the gap's lower half": "HSE06, DD-r²SCAN, HISS and r²SCAN"}, "the_lower_barrier_on_the_curves_is": {"the hole's": "HSE06, DD-r²SCAN, HISS and r²SCAN"}, "the_electron's_capture_is": {"inverted": "HSE06, DD-r²SCAN, HISS and r²SCAN"}, "the_hole's_capture_is": {"inverted": "HSE06, DD-r²SCAN, HISS and r²SCAN"}, "range_of_λ_among_the_hybrids_as_percent_of_its_mean": 8}, "atoms_in_HSE06": {"orbital_that_takes_the_carrier": "By Löwdin's projections at x = 0.5 and one k-point, which can make like atoms differ, it has 39% on Pt1 (mostly d), 27% on N1 (mostly p), 6% on N2 (mostly p), 6% on N3 (mostly p) and 6% on N4 (mostly p), and 2% on the half of the atoms that is furthest from the defect.", "bonds_and_near_distances_that_change_most_Å_from_+1_to_0": ["Al4–N5 2.017 → 1.908", "N1–Pt1 2.025 → 2.097", "N1–Al1 1.937 → 1.868", "N1–Al2 1.936 → 1.868", "Al3–N1 1.936 → 1.868", "N2–Pt1 2.043 → 2.088"], "columns": "atom | place at x = 0, in Å from the defect's middle | move to x = 1, in Å | moments at x = 0 and 1, in μB | Bader charges likewise", "nearest_atoms": ["Pt1 | 0.00 0.00 0.00 | 0.00 0.00 0.20 | 0.90 1.50 | 0.90 0.70", "N1 | 0.00 0.00 2.02 | 0.00 0.00 0.27 | 0.03 0.23 | -1.87 -2.08", "N2 | 1.73 -1.00 -0.44 | -0.02 0.01 -0.05 | 0.24 0.25 | -1.97 -2.05", "N3 | 0.00 2.00 -0.44 | 0.00 -0.03 -0.05 | 0.24 0.25 | -1.97 -2.06", "N4 | -1.73 -1.00 -0.44 | 0.02 0.01 -0.05 | 0.25 0.25 | -1.97 -2.05", "N5 | 0.00 0.00 -2.75 | 0.00 0.00 -0.16 | 0.00 0.03 | -2.39 -2.47", "Al1 | 0.00 1.83 2.65 | 0.00 -0.01 0.05 | 0.01 0.02 | 2.48 2.48", "Al2 | -1.59 -0.92 2.65 | 0.01 0.00 0.05 | 0.01 0.02 | 2.48 2.48", "Al3 | 1.59 -0.92 2.65 | -0.01 0.01 0.05 | 0.01 0.02 | 2.48 2.48", "Al4 | 0.00 0.00 -4.77 | 0.00 0.00 -0.05 | 0.00 0.00 | 2.48 2.48"]}, "curves_in_HSE06": {"columns": "x | Q in u½Å | the cell's energy in eV above its own minimum, of Pt_Al(+1) | of Pt_Al(0). Brackets mark a point that the curve leaves out, as one charge's electrons are changing their state there or before it, and a dash one that wasn't obtained.", "points": ["-1.90 | -6.28 | 2.667 | (5.937)", "-1.47 | -4.87 | 1.447 | 4.260", "-1.01 | -3.35 | 0.628 | 2.798", "-0.51 | -1.68 | 0.148 | 1.564", "0.00 | 0.00 | 0.000 | 0.688", "0.25 | 0.83 | 0.034 | 0.387", "0.50 | 1.65 | 0.135 | 0.173", "0.75 | 2.48 | 0.302 | 0.043", "1.00 | 3.30 | 0.536 | 0.000", "1.45 | 4.79 | 1.123 | 0.142", "1.92 | 6.36 | (1.813) | 0.603", "2.40 | 7.94 | – | 1.403", "2.90 | 9.59 | – | 2.603"]}, "host_crystal": {"primitive_cell_Å": ["3.1071 0.0000 0.0000", "-1.5536 2.6908 0.0000", "0.0000 0.0000 4.9789"], "supercell_matrix": [[-4, 0, 0], [1, -2, 2], [2, 5, 0]], "nearest_image_Å": 12.4, "means_over_directions_in_r²SCAN": {"optical_permittivity": 4.24, "static_permittivity": 8.23, "mean_longitudinal_optical_phonon_meV": 113}, "masses_of_one_band_and_valley_in_HSE06": {"electron": {"density_of_states": 0.3, "harmonic_mean": 0.3}, "hole": {"density_of_states": 1.6, "harmonic_mean": 0.64}}}, "run_times": ["HSE06 relaxation and search for lower electronic states in our DFT code, 3 runs (160 atoms): 21 to 24 s each on one H100.", "HSE06 in our DFT code: both charges' relaxations, the points of both curves, and the searches for lower electronic states (160 atoms): 177 s on one H100.", "HSE06 relaxation of the perfect supercell, and band edges in the primitive cell, in our DFT code (160 atoms): 16 s on one H200.", "HSE06 electron–phonon couplings with the band edges in our DFT code (160 atoms): 104 s on one H100.", "DD-r²SCAN in our DFT code: both charges' relaxations, the points of both curves, and the searches for lower electronic states (160 atoms): 296 s on one H100.", "DD-r²SCAN relaxation of the perfect supercell, and band edges in the primitive cell, in our DFT code (160 atoms): 19 s on one H100.", "HISS in our DFT code: both charges' relaxations, the points of both curves, and the searches for lower electronic states (160 atoms): 215 s on one H100.", "HISS relaxation of the perfect supercell, and band edges in the primitive cell, in our DFT code (160 atoms): 34 s on one H200.", "r²SCAN in our DFT code: both charges' relaxations, the points of both curves, and the searches for lower electronic states (160 atoms): 732 s on 32 vCPUs (AMD EPYC 9755).", "r²SCAN relaxation of the perfect supercell, and band edges in the primitive cell, in our DFT code (160 atoms): 27 s on 32 vCPUs (Intel Xeon)."]}